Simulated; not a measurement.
{"formula": "Cu4SiP8", "space_group": "I4_1/a", "property": "point defect", "of": {"defect": "interstitial H"}, "method": {"name": "DD-RSH-CAM supercell at one k-point, with the atoms held where r²SCAN left them after a search in PBEsol, and corrected for its size", "program": "VASP 6.6.1, with our DFT code for the band gap and the permittivities, our DFT code for the step to the valence-band top, and pydefect 0.10.1 for the correction", "known_error": "This sort of defect wasn't checked systematically, but donors' levels deeper than 0.1 eV were 0.4 eV from measured ones on average, and anion vacancies' 0.2 eV. Any check of this hybrid's levels against measurement, here or in the notes, used r²SCAN's step from the supercell's highest filled level to the valence-band top. None was repeated with the hybrid's own step, which is used here. That step is calculated in our DFT code, and is taken to be the same in VASP."}, "notes": ["Charges from +1 to −1 were calculated, in a supercell of 78 atoms whose images lie 12.1 Å apart. There, at one mean-value k-point, away from Γ, VASP relaxed 14 defect structures with PBEsol, and then, with r²SCAN, the best at each charge that the defect held. A relaxation stops, often at its first step in the second functional, once it is predicted to gain under 4 meV more in the first or 8 meV in the second, and that gain is counted. One that runs out of steps may have up to 50 meV left. The size correction (after Kumagai and Oba) uses a static permittivity of 15.1 to 15.5 by axis.", "Only its likeliest places were calculated, so a lower one may have been missed. Only the nearest neighbours are listed, so longer bonds may be left out.", "The remaining notes are on the crystal's structure and ground state.", "The gap in r²SCAN is typically 20 to 30% too narrow, by our tests."], "structure": {"origin_choice": 2, "cell": {"a": 12.182, "c": 5.7}, "sites": [["Cu", "16f", 0.0121, 0.0481, 0.6893], ["Si", "4a", 0, 0.25, 0.125], ["P", "16f", 0.0886, 0.1356, 0.3715], ["P", "16f", 0.1536, 0.4776, 0.1041]], "relaxed_in": "r²SCAN", "starting_structure": "a calculated one from the Materials Project"}, "values": {"host_band_gap_eV": 1.78, "stable_charges": [1, -1], "transition_levels": [{"charges": "+1/-1", "above_valence_band_eV": 1.09, "below_conduction_band_eV": 0.69}]}, "ground_state": {"method": "r²SCAN", "program": "our DFT code", "energy_above_hull_meV_per_atom": 8, "magnetic_order": "none"}, "notes_on_the_results": {"notes": ["VASP then ran DD-RSH-CAM on three of the defect's structures and on the perfect cell, with the atoms held. Those are the states that were stable in r²SCAN or might become so, and the hybrid hasn't tested any other charge. The valence-band top is the perfect cell's highest level, moved by DD-RSH-CAM's own step from its k-point to the true top, and the gap of 1.8 eV is DD-RSH-CAM's by our DFT code. The step from the perfect cell's highest filled level to the valence-band top is 0.25 eV, by two DD-RSH-CAM runs in our DFT code on r²SCAN's structures: the perfect supercell at its one k-point, and the crystal's own cell on a k-mesh. Having only one k-point shifts that level, usually downwards through the exact exchange, and counting the step from it cancels that error. DD-RSH-CAM's share of exact exchange falls from 100% at short range to 7% at long range, which is the inverse of the crystal's electronic permittivity, and is half way between at 0.4 Å. In our tests DD-RSH-CAM gives Cu₂O its measured gap, but makes those of CuCl, CuBr and CuI 0.5 to 0.8 eV too wide.", "As the Fermi level rises through the gap, the defect's charge goes from +1 to −1. (+1/−1) lies 1.09 eV above the valence-band top and 0.69 eV below the conduction-band bottom. It takes more than one electron at once (negative U), and there the charge 0 lies 0.41 eV higher.", "Counting from the valence-band top, the study from r²SCAN's energies, in HSE06's gap of 1.9 eV, has (+1/−1) at 1.27 eV. That puts (+1/−1) 0.66 eV below HSE06's conduction-band bottom.", "At a charge of +1, it has 1 P at 1.46 Å. At a charge of −1, it has 1 P at 1.43 Å."]}, "run_times": {"this_property": ["Our DFT code, r²SCAN DFPT permittivity and Born charges with their ground state (26 atoms, 45 k-points, further k-points of its own for the field's response): 42 s on 16 vCPUs (AMD EPYC).", "Our DFT code, RPA@r²SCAN dielectric matrix at one q-point with its ground state (26 atoms, 3 k-points, 1,764 empty bands, 150 eV screening cutoff): 94 s on 16 vCPUs (AMD EPYC).", "Our DFT code, DD-RSH-CAM single point (26 atoms, 45 k-points): 4.3 min on 16 vCPUs (AMD EPYC).", "Our DFT code, DD-RSH-CAM's screened stand-in single point with band energies (26 atoms, 45 k-points, bands at 4 k-points): 6.2 min on 16 vCPUs (AMD EPYC).", "Our DFT code, r²SCAN single point (26 atoms, 24 k-points): 16 s on 4 vCPUs (AMD EPYC).", "Our DFT code, HSE06 single point with band energies (26 atoms, 45 k-points, bands at 4 k-points): 5.0 min on 16 vCPUs (AMD EPYC).", "Our DFT code, r²SCAN single point with band energies (26 atoms, 45 k-points, bands at 4 k-points): 15 s on 4 vCPUs (AMD EPYC).", "Our DFT code, r²SCAN DFPT Γ-point phonons, permittivity and Born charges with their ground state (26 atoms, 45 k-points, further k-points of its own for the field's response): 1.7 min on 16 vCPUs (AMD EPYC).", "pydefect, finite-size charge corrections, 16 runs: 2 to 3 s each on 4 vCPUs, summing to 34 s.", "Our DFT code, DD-RSH-CAM single point of the perfect supercell for the step to the valence-band top (78 atoms, 1 k-point): 43 s on 16 vCPUs (Intel Xeon).", "Our DFT code, DD-RSH-CAM single point with band edges for the step to the valence-band top (26 atoms, 45 k-points): 2.5 min on 16 vCPUs (Intel Xeon).", "Its runs, timed or not, include those on the perfect crystal, and the semilocal search for the defect's structures."]}}